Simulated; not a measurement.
{"formula": "CaZn2Ga3", "space_group": "Immm", "property": "electric field gradients and quadrupole couplings", "method": {"name": "r²SCAN", "program": "dft", "known_error": "In our tests on 74 crystals, 83 quadrupole couplings of various elements lay typically 10% from the measured ones, and within 25% four times in five, though small ones can be far off."}, "notes": ["The gradients are for atoms at rest. Vzz is the tensor's principal value of largest size. A coupling is the size of eQVzz/h, for the isotope's tabulated quadrupole moment Q (Stone, IAEA, INDC(NDS)-0833, 2021). A site's number counts its element's sites in the structure's order."], "caution": "Some of these results are doubtful; see the notes after them.", "structure": {"cell": {"a": 4.371, "b": 7.476, "c": 13.703}, "sites": [["Ca", "4i", 0, 0, 0.3663], ["Zn", "4g", 0, 0.3361, 0], ["Zn", "4j", 0.5, 0, 0.1911], ["Ga", "4h", 0, 0.3372, 0.5], ["Ga", "8l", 0, 0.1967, 0.1687]], "relaxed_in": "r²SCAN", "starting_structure": "a calculated one from the Alexandria database"}, "values": {"sites": {"Ca": {"Vzz_1e21_V_per_m2": 1.03, "asymmetry": 0.58, "isotope": "43Ca", "quadrupole_coupling_size_MHz": 1.02, "highest_NQR_line_MHz": 0.21}, "Zn1": {"Vzz_1e21_V_per_m2": 2.52, "asymmetry": 0.92, "isotope": "67Zn", "quadrupole_coupling_size_MHz": 7.44, "highest_NQR_line_MHz": 1.99}, "Zn2": {"Vzz_1e21_V_per_m2": -3.36, "asymmetry": 0.57, "isotope": "67Zn", "quadrupole_coupling_size_MHz": 9.9, "highest_NQR_line_MHz": 2.81}, "Ga1": {"Vzz_1e21_V_per_m2": -10.7, "asymmetry": 0.59, "Vzz_axis": "along b (towards a neighbouring Ga)", "isotope": "69Ga", "quadrupole_coupling_size_MHz": 44.4, "highest_NQR_line_MHz": 23.5}, "Ga2": {"Vzz_1e21_V_per_m2": 5.05, "asymmetry": 0.73, "Vzz_axis": "at 64° to its shortest bond (to Zn)", "isotope": "69Ga", "quadrupole_coupling_size_MHz": 20.9, "highest_NQR_line_MHz": 11.3}}}, "ground_state": {"method": "r²SCAN", "program": "dft", "energy_above_hull_meV_per_atom": 128, "magnetic_order": "none"}, "notes_on_the_results": {"notes": ["By Löwdin's projections, Ga1's p orbital along the axis of Vzz holds 0.95 electrons, and the two across it 0.76 each on average; Ga2's p orbital along the axis of Vzz holds 0.71 electrons, and the two across it 0.86 each on average. These counts move charge from anions to cations, so they compare only between sites with like neighbours, and to about 0.03 electron. In our tests an imbalance of under 0.2 electron followed the gradient poorly.", "At Ca, Zn1 and Zn2, a coarser mesh of k-points may change the gradient by up to a quarter, or by 0.04 × 10²¹ V/m² where it is small.", "Where the asymmetry is near 1, Vzz's sign and axis say little."]}, "run_times": {"this_property": ["r²SCAN single point with electric field gradients, 2 runs (12 atoms): 12 s (432 k-points) and 23 s (960 k-points) on 16 vCPUs (Intel Xeon).", "r²SCAN single point (12 atoms, 432 k-points): 8 s on 16 vCPUs (AMD EPYC).", "Together these used 11 vCPU-minutes."]}}